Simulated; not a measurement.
{"formula": "Ba2Au3Zn4Ga", "space_group": "P-4m2", "property": "plasma frequency and Fermi velocity", "method": {"name": "r²SCAN", "program": "The DFT code and BoltzTraP2 26.3.1", "known_error": "In our tests on 28 metals, its plasma frequencies missed the measured ones by 13% in the median and were mostly too high, most of all in the magnets Fe and FeSn, at 1.7 and 2.6 times the measured."}, "notes": ["BoltzTraP2 interpolated the bands from 1470 irreducible k-points. The sums over the Fermi surface are at 300 K, without spin–orbit coupling. The plasma frequency is Drude's, unscreened. All electrons are taken to have one mean free path λ, which isn't calculated. Correlations that make electrons heavier are left out."], "values": {"plasma_frequency_eV": 4.09, "rms_fermi_velocity_1e5_m_per_s": 5.59, "resistivity_times_mean_free_path_1e-16_ohm_m2": 18.3, "lowest_plasma_frequency_eV": 2.95, "highest_plasma_frequency_eV": 4.55, "resistivity_times_mean_free_path_along_best_axis_1e-16_ohm_m2": 14.7, "resistivity_times_mean_free_path_along_worst_axis_1e-16_ohm_m2": 35.2}, "structure": {"cell": {"a": 4.581, "c": 10.726}, "sites": [["Ba", "2g", 0, 0.5, 0.2479], ["Au", "1a", 0, 0, 0], ["Au", "2g", 0, 0.5, 0.6256], ["Zn", "1c", 0.5, 0.5, 0.5], ["Zn", "1d", 0, 0, 0.5], ["Zn", "2g", 0, 0.5, 0.8769], ["Ga", "1b", 0.5, 0.5, 0]], "relaxed_in": "r²SCAN", "starting_structure": "a calculated one from the Alexandria database"}, "ground_state": {"method": "r²SCAN", "program": "dft", "energy_above_hull_meV_per_atom": 38, "magnetic_order": "none"}, "notes_on_the_results": {"notes": ["The plasma frequency is 4.55 eV in the ab plane and 2.95 along c, with a root mean square of 4.09. On their own k-mesh, these sums have 0.46 states per eV and atom at the Fermi level.", "The resistivity times λ is 14.7 × 10⁻¹⁶ Ω m² in the ab plane and 35.2 along c, with a harmonic mean of 18.3."]}, "run_times": {"this_property": ["r²SCAN single point with band energies (10 atoms, 196 k-points, bands at 40 k-points): 32 s on 4 vCPUs (AMD EPYC).", "r²SCAN single point with band energies, 9 runs (10 atoms, 196 k-points): from 16 s (bands at 105 k-points) to 53 s (bands at 320 k-points) on 16 vCPUs (AMD EPYC), summing to 5.3 min.", "BoltzTraP2, band interpolation and Boltzmann transport, 5 runs (10 atoms, 8 bands): from 4 s (40 irreducible k-points) to 18 s (1,470 irreducible k-points) on 4 vCPUs (AMD EPYC), summing to 42 s.", "Together these used 91 vCPU-minutes."]}}